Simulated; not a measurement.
{"series": "Guests put into the same voids of amorphous Ti₃₅Al₁₅N₅₀, in which only the guest changes", "guest": "Zr", "host": "amorphous Ti₃₅Al₁₅N₅₀", "what": "One extra Zr atom, put in turn into each cell's roomiest void and the roomiest that lies 4.5 Å or more from that, and the lowest way that was found out of the place in which it comes to rest. That can be the site of a host atom, which it has pushed away. These are single hops, often uphill or with neighbours moving too, and not a path across the film.", "method": "Plane-wave PAW DFT in our DFT code, in neutral cells at the host's own lattice, with a Gaussian smearing of 0.1 eV and no vibrational terms. r²SCAN relaxed the atoms to about 0.025 eV/Å, and ran climbing-image elastic bands to 0.06, at the one k-point (¼, ¼, ¼) and without the program's default test that a top has only one unstable direction. Its energies are single points with a search for lower electronic states, on a shifted 2×2×2 mesh, with a smooth cutoff centred on 510 eV, and are extrapolated to no smearing. PBEsol and RPBE have the same structures, scaled to the host's volume in that functional, with no relaxation or search of their own, so a very low barrier can come out negative. They start from r²SCAN's state, or for a foreign guest from V to Ni afresh, with a moment on it.", "search": "The learned potential PET-MAD-S 1.6 let the guest fall, up to six times, to any lower state that it found within 2 Å or behind a barrier under 0.3 eV. It then pulled it in up to 16 directions until it rested in a well 2 Å or more away, and relaxed up to six of those paths. r²SCAN ran up to four of the lowest. From r²SCAN's start, another learned potential then made bands to up to 32 points around the guest, and r²SCAN ran up to three of the lowest. Where r²SCAN met a lower start, both searches proposed again from there, for up to six rounds in all. r²SCAN's lowest band from the last start that moves the guest 1.8 Å or more is given, with any that ends in a well preferred. In 2 of the voids a like guest's result pointed to a much lower path or site, so its path, or its whole structure with this guest in its place, was tried too, with more rounds from any lower start. ", "definitions": "The solution energy is the cell's with the guest, less the host's and that of an atom of the guest's element. Where the host relaxed to a lower state once the guest was taken out, that state is the reference (host_settled_by_eV). The barrier is the path's top over its start, and the top over the element is the sum of those two. Any settling of the glass along the path counts in its top and end. Where the guest's resting place includes the chief moves of a still lower state, which the same cell reached once a guest was taken out in another run, that one is the reference (host_settled_in_another_run_by_eV). An element's reference is its crystal, relaxed in each functional: hexagonal close-packed Zr. A rate is (kT/h) exp(−barrier/kT), with that prefactor assumed, for a guest that is already at the start. It ignores the hop back, and so is no rate of diffusion. Neighbours lie within 0.45 Å of the sum of the two covalent radii. Charges and volumes are Bader's, and are null where the program warned of unstable basins at or beside the guest, and for Be, whose charges proved erratic. Moments are Hirshfeld's, and in a host that is otherwise no magnet a small one on the cell alone may be an artefact. atoms_near lists those within 3.6 Å of the guest, by their x, y and z from it in Å. band is at the one k-point, and gives each image's distance of the guest from its start in Å, and its energy in eV. Of the other bands, an unfinished one was usually stopped as too high, so its top is no saddle, and one to no well ends under 0.05 eV below its top. band's_warnings are the program's own codes. estimated_change_at_a_relaxed_volume_eV comes from the pressures and the bulk modulus, and isn't included in any value.", "lab_check": "This missed its check. It rests on three loose measurements of Cu's activation energy, with a mark of 25% on average. The last probably includes the energy of solution, and our mean top over the element is 58% under it. We found no value that we could use for amorphous Ta–N, Ta–Si–N, Ti–Si–N, W–N or a carbide. In 32 scored cases in metallic glasses the same barrier was on average 53% off, and too low in all. So these single hops' barriers and rates shouldn't be taken for those of long-range diffusion. No solution energy was checked.", "known_errors": "Sites differ, so in nitrides and carbides a case's mean solution energy has a standard error of about 0.24 eV (34% of its typical size), and its mean barrier one of 0.23 eV (18%). In other hosts those are 0.16 eV (26%) and 0.18 eV (16%). A missed path leaves a barrier too high, and a missed site leaves a solution energy too high and usually its barrier too low. A settling of the glass that no run exposed counts as binding, and leaves a solution energy too low. The later rounds of the search lowered the first round's top by over 0.1 eV in 161 of 791 voids. In 5% of hops the motion across the top is chiefly the host's, so the barrier of the guest's own step may differ. In 15 cases, a search twice as hard from another seed moved 90 solution energies by a mean of 0.24 eV (31% of their mean size): 22 down and 14 up by over 0.1 eV, and at worst by 2.0. It moved 88 barriers by a mean of 0.29 eV (22% of their mean size): 22 down and 24 up by over 0.1 eV, and at worst by 2.5. It moved those 15 cases' mean barriers by a mean of 0.16 eV (12% of their mean size). Going from the one k-point to the mesh moved 1309 barriers of voids and vacancies by a mean of 0.05 eV (5% of their mean size), and a 3×3×3 mesh then moved 16 voids' barriers by a mean of 0.02 eV (1% of their mean size). VASP's r²SCAN, on the same structures, differed from 23 barriers by a mean of 0.005 eV (0.5% of their mean size). The test of a top's order left 13 voids' barriers unchanged, 12 of them in metallic glasses. Three more, in trial cells of nitrides, gave no comparison, as the repeat found a lower start. No larger cell was tried.", "the_host": {"cells": "3 periodic cells with no surface, chosen from four or five for a low energy and no strong Bragg peak, though so small a cell can be partly ordered or demixed. Learned potentials quenched them from the melt (NEP89, under 1 GPa, at about 400 K/ps; PET-MAD-S 1.6 at about 200 K/ps), with springs to keep hot anions from pairing. The learned PET-MAD-S 1.6 annealed each briefly and kept whichever of 430 or more local disturbances, swaps of unlike atoms among them, lowered it, and r²SCAN relaxed it to about zero stress. Such a glass can still settle further, and a deposited film can be more porous, less pure or crystalline.", "atoms_in_a_cell": {"Al": 18, "N": 60, "Ti": 42}, "in_r²SCAN_without_spin": {"density_g_cm3": 4.16, "one_cell's_rough_bulk_modulus_GPa": 170, "states_at_the_Fermi_level_per_eV_and_atom": 0.29, "mean_Bader_charges_e": {"Al": 2.34, "N": -1.94, "Ti": 1.77}}}, "over_the_voids": {"solution_energy_eV": {"count": 6, "mean": {"PBEsol": -1.72, "RPBE": -0.98}, "r²SCAN's_range": [-1.65], "r²SCAN's_standard_error": 0.23, "methods'_agreement_beyond_0.05_eV": {"on_each_member's_sign": {"agree": 6, "disagree": 0}, "on_each_pair's_order": {"agree": 12, "disagree": 2, "too_close_to_tell": 1}}}, "barrier_eV": {"count": 6, "mean": {"r²SCAN": 1.78, "PBEsol": 1.72, "RPBE": 1.72}, "r²SCAN's_range": [1.19, 2.53], "r²SCAN's_standard_error": 0.22, "methods'_agreement_beyond_0.05_eV": {"on_each_member's_sign": {"agree": 6, "disagree": 0}, "on_each_pair's_order": {"agree": 11, "disagree": 1, "too_close_to_tell": 3}}}, "top_over_the_element_eV": {"count": 6, "mean": {"PBEsol": 0.0, "RPBE": 0.73}, "r²SCAN's_range": [-0.46, 1.59], "r²SCAN's_standard_error": 0.31, "methods'_agreement_beyond_0.05_eV": {"on_each_member's_sign": {"agree": 3, "disagree": 2, "too_close_to_tell": 1}, "on_each_pair's_order": {"agree": 12, "disagree": 1, "too_close_to_tell": 2}}}}, "voids": [{"cell": 1, "doubts": ["Some of these results are doubtful; see the notes after them."], "solution_energy_eV": {"r²SCAN": -1.61, "PBEsol": -1.86, "RPBE": -1.23}, "barrier_eV": {"r²SCAN": 2.2, "PBEsol": 1.84, "RPBE": 1.96}, "top_over_the_element_eV": {"PBEsol": -0.03, "RPBE": 0.73}, "end_over_start_eV": {"r²SCAN": 0.95, "PBEsol": 0.65, "RPBE": 0.82}, "log10_of_the_hop's_rate_per_s": {"100 °C": {"r²SCAN": -16.8, "PBEsol": -11.9, "RPBE": -13.6, "spread": 4.9}, "400 °C": {"r²SCAN": -3.3, "PBEsol": -0.6, "RPBE": -1.5, "spread": 2.7}}, "host_settled_in_another_run_by_eV": {"r²SCAN": 0.51}, "in_r²SCAN": {"start's_distance_from_the_void_Å": 0.2, "at_the_start": {"neighbours": {"Al": {"count": 2, "shortest_Å": 3.33, "mean_Å": 3.34}, "N": {"count": 6, "shortest_Å": 2.17, "mean_Å": 2.32}, "Ti": {"count": 6, "shortest_Å": 2.81, "mean_Å": 3.04}}, "charge_e": 2.08, "volume_Å³": 12.3, "moment_μB": 0.0, "cell's_moment_μB": 1.1}, "host_atoms_displaced_over_1_Å_at_the_start": {"Ti": 2}, "rise_in_the_cell's_pressure_on_insertion_GPa": 1.24, "estimated_change_at_a_relaxed_volume_eV": {"solution_energy": 0.05, "barrier": -0.01}, "at_the_top": {"neighbours": {"Al": {"count": 2, "shortest_Å": 3.02, "mean_Å": 3.2}, "N": {"count": 5, "shortest_Å": 2.0, "mean_Å": 2.32}, "Ti": {"count": 6, "shortest_Å": 3.01, "mean_Å": 3.15}}, "charge_e": 2.07, "volume_Å³": 13.0, "moment_μB": 0.0, "cell's_moment_μB": 2.1, "atoms_near": "N -0.43 -1.69 -0.97; N -0.21 1.47 -1.58; N -1.88 0.07 1.17; N 2.11 -0.57 0.81; N 0.63 2.11 1.88; Ti -0.79 0.80 2.79; Al 0.07 -1.15 -2.79; Ti 1.32 2.54 -1.28; Ti 2.95 0.36 -1.02; Ti 2.36 1.05 1.86; Ti 2.18 -2.31 -0.25; N 2.14 -1.13 -2.09; Ti -3.14 -0.57 -0.43; Al -1.91 2.35 -1.50; Al 1.83 -1.75 2.47; N 2.86 2.14 0.05"}, "moving_most_across_the_top": "Ti, 3.2 Å from the guest", "at_the_end": {"neighbours": {"Al": {"count": 3, "shortest_Å": 2.79, "mean_Å": 3.01}, "N": {"count": 5, "shortest_Å": 2.06, "mean_Å": 2.21}, "Ti": {"count": 6, "shortest_Å": 2.82, "mean_Å": 3.51}}, "charge_e": 2.14, "volume_Å³": 13.2, "moment_μB": 0.0, "cell's_moment_μB": 0.5}, "jump_Å": 2.04, "neighbours_left_behind": 5, "other_atoms_that_moved_over_1_Å": ["Ti 2.0", "Ti 1.6", "Ti 1.4", "N 1.3"], "band": [[0.0, 0.0], [0.2, 0.19], [0.3, 0.62], [0.4, 0.9], [0.5, 1.17], [0.5, 2.12], [0.6, 1.39], [0.6, 1.29], [0.9, 1.62], [1.7, 1.23], [2.0, 0.96]], "other_bands'_tops_eV": ["2.65", "2.97", "3.61 (unfinished)", "3.86 (unfinished)", "4.47 (unfinished)"], "moved_with_spin": false, "rise_in_the_cell's_pressure_from_start_to_top_GPa": -0.57}, "notes_on_the_results": {"doubts": ["The motion across the top is chiefly that of other atoms, so the barrier of the hopping atom's own step may differ."]}}, {"cell": 1, "solution_energy_eV": {"r²SCAN": -1.22, "PBEsol": -1.57, "RPBE": -1.09}, "barrier_eV": {"r²SCAN": 2.53, "PBEsol": 2.61, "RPBE": 2.44}, "top_over_the_element_eV": {"r²SCAN": 1.31, "PBEsol": 1.04, "RPBE": 1.35}, "end_over_start_eV": {"r²SCAN": 2.17, "PBEsol": 2.2, "RPBE": 2.12}, "log10_of_the_hop's_rate_per_s": {"100 °C": {"r²SCAN": -21.3, "PBEsol": -22.4, "RPBE": -20.1, "spread": 2.3}, "400 °C": {"r²SCAN": -5.8, "PBEsol": -6.4, "RPBE": -5.2, "spread": 1.2}}, "in_r²SCAN": {"start's_distance_from_the_void_Å": 1.1, "at_the_start": {"neighbours": {"Al": {"count": 3, "shortest_Å": 2.64, "mean_Å": 3.06}, "N": {"count": 5, "shortest_Å": 2.11, "mean_Å": 2.25}, "Ti": {"count": 7, "shortest_Å": 2.71, "mean_Å": 3.2}}, "charge_e": 1.75, "volume_Å³": 13.7, "moment_μB": 0.2, "cell's_moment_μB": 0.1, "atoms_near": "N 0.87 1.44 1.28; N 2.06 -0.79 0.07; N -2.04 -0.79 -0.56; N -0.97 1.58 -1.37; N -0.13 -1.41 1.89; Al -1.94 -0.95 1.51; Ti 2.32 0.82 -1.12; Ti 0.35 0.34 2.97; Ti 1.45 -2.57 -0.84; Ti -1.12 -2.10 -1.97; Al -2.73 0.83 -1.35; Ti 1.92 -1.86 1.82; N -1.89 0.37 2.72; Al -0.10 1.55 -3.02; Al -1.00 3.29 -0.66"}, "host_atoms_displaced_over_1_Å_at_the_start": {}, "rise_in_the_cell's_pressure_on_insertion_GPa": 1.8, "estimated_change_at_a_relaxed_volume_eV": {"solution_energy": -0.13, "barrier": -0.01}, "at_the_top": {"neighbours": {"Al": {"count": 3, "shortest_Å": 2.81, "mean_Å": 2.97}, "N": {"count": 5, "shortest_Å": 2.16, "mean_Å": 2.48}, "Ti": {"count": 5, "shortest_Å": 2.62, "mean_Å": 2.99}}, "charge_e": 1.43, "volume_Å³": 15.3, "moment_μB": 0.1, "cell's_moment_μB": 0.8, "atoms_near": "N -1.29 1.70 0.30; N 1.69 1.52 -0.72; N -2.02 -0.78 1.10; N -1.22 0.55 -2.25; Ti -1.17 -2.34 -0.18; Ti 2.24 0.87 1.07; N 1.89 -0.91 1.85; Al -0.97 2.20 -1.46; Al -2.90 0.79 0.44; Al 1.34 -2.18 -1.71; Ti 1.35 -2.62 1.07; Ti 2.86 -0.06 -1.58; Ti -0.68 -1.21 -2.98; N 0.94 1.37 3.12; Al -1.69 -0.82 3.05"}, "moving_most_across_the_top": "the guest", "at_the_end": {"neighbours": {"Al": {"count": 3, "shortest_Å": 2.7, "mean_Å": 2.9}, "N": {"count": 4, "shortest_Å": 2.1, "mean_Å": 2.27}, "Ti": {"count": 6, "shortest_Å": 2.73, "mean_Å": 3.16}}, "charge_e": 1.56, "volume_Å³": 14.8, "moment_μB": 0.4, "cell's_moment_μB": 0.6, "moment's_size_in_each_method_μB": {"r²SCAN": 0.4, "PBEsol": 0.0, "RPBE": 0.2}}, "jump_Å": 2.34, "neighbours_left_behind": 8, "other_atoms_that_moved_over_1_Å": ["Al 1.5"], "band": [[0.0, 0.0], [0.1, 0.09], [0.4, 0.72], [0.7, 1.51], [1.2, 2.17], [1.6, 2.38], [1.9, 2.46], [2.2, 2.25], [2.3, 2.15]], "other_bands'_tops_eV": ["2.46", "2.63 (unfinished)", "2.91 (unfinished)", "3.85 (unfinished)"], "moved_with_spin": false, "rise_in_the_cell's_pressure_from_start_to_top_GPa": 0.09}}, {"cell": 2, "took_the_site_of_a_host_atom": "Al", "solution_energy_eV": {"PBEsol": -0.77, "RPBE": -0.07}, "barrier_eV": {"r²SCAN": 1.73, "PBEsol": 1.82, "RPBE": 1.64}, "top_over_the_element_eV": {"r²SCAN": 1.59, "PBEsol": 1.05, "RPBE": 1.56}, "end_over_start_eV": {"r²SCAN": 1.64, "PBEsol": 1.63, "RPBE": 1.47}, "log10_of_the_hop's_rate_per_s": {"100 °C": {"r²SCAN": -10.5, "PBEsol": -11.7, "RPBE": -9.2, "spread": 2.5}, "400 °C": {"r²SCAN": 0.2, "PBEsol": -0.5, "RPBE": 0.9, "spread": 1.4}}, "in_r²SCAN": {"start's_distance_from_the_void_Å": 1.7, "at_the_start": {"neighbours": {"Al": {"count": 2, "shortest_Å": 2.82, "mean_Å": 3.04}, "N": {"count": 6, "shortest_Å": 2.1, "mean_Å": 2.28}, "Ti": {"count": 6, "shortest_Å": 2.78, "mean_Å": 3.19}}, "charge_e": 2.16, "volume_Å³": 11.9, "moment_μB": 0.0, "cell's_moment_μB": 2.1, "atoms_near": "N 2.02 0.46 0.30; N -1.50 -0.25 1.45; N 0.89 -1.30 -1.44; N -0.34 2.21 -0.32; N -1.62 0.04 -1.59; Ti -2.34 1.50 -0.11; Al 2.34 -1.54 -0.22; N 0.72 -2.09 1.75; Ti -0.67 -1.36 -2.54; Ti 1.45 2.49 0.70; Ti -2.84 -1.34 -0.54; Al -0.86 -1.71 2.65; Al -1.66 1.63 -2.66; Ti 3.16 1.05 -1.21; Al 2.24 -1.33 2.46"}, "host_atoms_displaced_over_1_Å_at_the_start": {"Al": 1, "Ti": 1}, "rise_in_the_cell's_pressure_on_insertion_GPa": 1.58, "estimated_change_at_a_relaxed_volume_eV": {"solution_energy": -0.06, "barrier": -0.03}, "at_the_top": {"neighbours": {"Al": {"count": 4, "shortest_Å": 2.85, "mean_Å": 2.98}, "N": {"count": 6, "shortest_Å": 2.08, "mean_Å": 2.37}, "Ti": {"count": 5, "shortest_Å": 2.79, "mean_Å": 3.25}}, "charge_e": 2.11, "volume_Å³": 12.3, "moment_μB": 0.0, "cell's_moment_μB": 1.6, "atoms_near": "N 1.29 0.28 -1.61; N -1.34 -1.05 -1.27; N 0.63 -0.62 2.02; N -1.36 1.31 1.19; N 1.71 -2.11 -0.14; Ti -0.51 0.47 -2.70; Ti -2.72 0.44 -0.62; Al 2.73 0.67 -0.46; Al 0.69 -2.41 1.36; N -1.47 1.79 -1.71; Al -0.97 0.06 2.81; N 2.06 2.29 0.15; Al 2.19 0.41 2.36; Ti -1.80 2.96 0.08; N -0.86 -3.29 0.99; Ti -0.79 -3.12 -1.50; N -2.44 -1.03 2.43; Ti 2.55 -1.67 -1.91"}, "moving_most_across_the_top": "the guest", "at_the_end": {"neighbours": {"Al": {"count": 4, "shortest_Å": 2.71, "mean_Å": 2.97}, "N": {"count": 5, "shortest_Å": 2.05, "mean_Å": 2.23}, "Ti": {"count": 5, "shortest_Å": 2.84, "mean_Å": 3.24}}, "charge_e": 2.1, "volume_Å³": 12.3, "moment_μB": 0.0, "cell's_moment_μB": 2.0}, "jump_Å": 2.07, "neighbours_left_behind": 6, "other_atoms_that_moved_over_1_Å": [], "band": [[0.0, 0.0], [0.0, 0.17], [0.2, 0.35], [0.7, 1.02], [1.3, 1.61], [1.8, 1.74], [2.1, 1.67]], "other_bands'_tops_eV": ["1.74", "3.19", "3.20"], "moved_with_spin": false, "rise_in_the_cell's_pressure_from_start_to_top_GPa": 0.32}}, {"cell": 2, "doubts": ["Some of these results are doubtful; see the notes after them."], "solution_energy_eV": {"PBEsol": -1.65, "RPBE": -0.93}, "barrier_eV": {"r²SCAN": 1.21, "PBEsol": 1.27, "RPBE": 1.19}, "top_over_the_element_eV": {"PBEsol": -0.38, "RPBE": 0.26}, "end_over_start_eV": {"r²SCAN": 0.63, "PBEsol": 0.66, "RPBE": 0.68}, "log10_of_the_hop's_rate_per_s": {"100 °C": {"r²SCAN": -3.5, "PBEsol": -4.3, "RPBE": -3.2, "spread": 1.1}, "400 °C": {"r²SCAN": 4.1, "PBEsol": 3.6, "RPBE": 4.3, "spread": 0.7}}, "host_settled_by_eV": {"r²SCAN": 0.87}, "in_r²SCAN": {"start's_distance_from_the_void_Å": 2.1, "at_the_start": {"neighbours": {"Al": {"count": 5, "shortest_Å": 2.74, "mean_Å": 2.94}, "N": {"count": 5, "shortest_Å": 2.1, "mean_Å": 2.15}, "Ti": {"count": 5, "shortest_Å": 3.36, "mean_Å": 3.5}}, "charge_e": null, "moment_μB": 0.0, "atoms_near": "N -1.34 -1.57 0.36; N -0.61 1.38 -1.48; N -0.32 0.39 2.10; N 1.89 1.07 -0.23; N 1.12 -1.32 -1.33; Al -0.09 -0.40 -2.71; Al 0.88 2.63 -0.47; Al -1.24 -1.28 2.23; Al 2.66 -0.22 -1.35; N -1.88 -0.93 -2.55; Al -0.91 2.10 2.40; Ti 2.20 -2.50 0.45; N -0.28 3.24 0.99; Ti 1.36 0.70 3.06; N 2.50 -0.78 2.32; Al -1.01 -3.37 0.13; Ti -3.00 -1.57 -0.97; Ti -2.70 0.99 -2.13"}, "host_atoms_displaced_over_1_Å_at_the_start": {"Al": 6, "N": 11, "Ti": 3}, "rise_in_the_cell's_pressure_on_insertion_GPa": 1.12, "estimated_change_at_a_relaxed_volume_eV": {"solution_energy": 0.05, "barrier": 0.0}, "at_the_top": {"neighbours": {"Al": {"count": 4, "shortest_Å": 2.7, "mean_Å": 2.93}, "N": {"count": 7, "shortest_Å": 2.11, "mean_Å": 2.37}, "Ti": {"count": 6, "shortest_Å": 2.71, "mean_Å": 3.26}}, "charge_e": null, "moment_μB": 0.0, "cell's_moment_μB": 1.1, "atoms_near": "N -1.10 1.20 1.34; N 0.83 1.69 -0.99; N -2.15 -0.55 -0.51; N 1.58 0.12 1.69; N -0.10 -2.40 -0.13; N 0.26 -0.56 -2.40; Al -2.29 -0.27 1.41; Ti 1.51 -1.96 -1.10; N 2.68 -0.26 -0.85; Al 1.74 0.63 -2.24; Al -1.23 0.62 -2.64; Ti 0.49 1.64 2.45; Ti 2.50 1.66 0.31; Al -1.90 -2.43 -0.63; N -1.22 -1.49 2.50; Ti 0.87 -1.08 3.14; Al -0.18 3.20 -1.26"}, "moving_most_across_the_top": "Al, 3.0 Å from the guest", "at_the_end": {"neighbours": {"Al": {"count": 4, "shortest_Å": 2.71, "mean_Å": 2.99}, "N": {"count": 6, "shortest_Å": 2.08, "mean_Å": 2.33}, "Ti": {"count": 6, "shortest_Å": 2.7, "mean_Å": 3.1}}, "charge_e": null, "moment_μB": 0.0}, "jump_Å": 1.98, "neighbours_left_behind": 6, "other_atoms_that_moved_over_1_Å": ["Al 1.5"], "band": [[0.0, 0.0], [0.2, 0.11], [0.5, 0.36], [0.7, 0.55], [1.0, 0.79], [1.2, 0.8], [1.2, 0.76], [1.4, 0.91], [1.6, 1.32], [1.9, 0.76], [2.0, 0.71]], "other_bands'_tops_eV": ["2.45", "2.47", "1.75 (unfinished)", "3.37 (unfinished)"], "moved_with_spin": false, "rise_in_the_cell's_pressure_from_start_to_top_GPa": 0.21}, "notes_on_the_results": {"doubts": ["The host settled by 0.9 eV around this guest, so its cell is no longer quite the one that other guests met."]}}, {"cell": 3, "solution_energy_eV": {"r²SCAN": -1.65, "PBEsol": -2.27, "RPBE": -1.32}, "barrier_eV": {"r²SCAN": 1.19, "PBEsol": 1.07, "RPBE": 1.1}, "top_over_the_element_eV": {"r²SCAN": -0.46, "RPBE": -0.22}, "end_over_start_eV": {"r²SCAN": 0.86, "PBEsol": 1.18, "RPBE": 0.66}, "log10_of_the_hop's_rate_per_s": {"100 °C": {"r²SCAN": -3.2, "PBEsol": -1.6, "RPBE": -1.9, "spread": 1.6}, "400 °C": {"r²SCAN": 4.2, "PBEsol": 5.1, "RPBE": 4.9, "spread": 0.9}}, "in_r²SCAN": {"start's_distance_from_the_void_Å": 1.6, "at_the_start": {"neighbours": {"Al": {"count": 2, "shortest_Å": 3.3, "mean_Å": 3.35}, "N": {"count": 6, "shortest_Å": 2.21, "mean_Å": 2.29}, "Ti": {"count": 7, "shortest_Å": 2.98, "mean_Å": 3.17}}, "charge_e": 2.25, "volume_Å³": 12.0, "moment_μB": 0.0, "cell's_moment_μB": 1.0, "atoms_near": "N -1.10 0.46 1.86; N 1.47 -0.96 -1.36; N -1.80 -1.29 -0.26; N 1.41 -0.92 1.53; N 0.87 2.12 0.11; N -1.85 1.17 -1.27; Ti -2.84 0.68 0.56; Ti 0.36 -0.04 2.96; Ti 2.36 -2.10 0.19; Ti -0.11 2.54 1.88; Ti -1.21 2.95 -0.74; Ti 2.72 1.09 1.52; Al 0.61 -1.55 -2.85; Ti -2.62 -0.57 -1.98; Al 2.97 0.10 -1.66; Al -2.69 -2.01 1.18"}, "host_atoms_displaced_over_1_Å_at_the_start": {"N": 1, "Ti": 5}, "rise_in_the_cell's_pressure_on_insertion_GPa": -0.05, "estimated_change_at_a_relaxed_volume_eV": {"solution_energy": 0.0, "barrier": 0.0}, "at_the_top": {"neighbours": {"Al": {"count": 2, "shortest_Å": 3.18, "mean_Å": 3.22}, "N": {"count": 5, "shortest_Å": 2.08, "mean_Å": 2.3}, "Ti": {"count": 8, "shortest_Å": 2.77, "mean_Å": 3.31}}, "charge_e": 2.03, "volume_Å³": 14.1, "moment_μB": 0.0, "cell's_moment_μB": 1.2, "atoms_near": "N -1.94 -0.41 -0.61; N 1.46 -0.05 -1.63; N -0.99 1.33 1.50; N 1.83 0.05 1.53; N 1.00 -2.41 0.34; Ti 2.60 -0.95 -0.04; Ti 0.41 0.90 2.73; Ti 1.11 -1.82 2.29; Ti -2.68 1.61 0.19; Al -2.87 -1.10 0.83; Al 0.58 -0.60 -3.15; N 0.87 3.26 -0.22; N -2.06 2.13 -1.69; N -0.50 -2.15 -2.76; Ti 2.69 2.03 1.24"}, "moving_most_across_the_top": "the guest", "at_the_end": {"neighbours": {"Al": {"count": 2, "shortest_Å": 2.74, "mean_Å": 3.03}, "N": {"count": 5, "shortest_Å": 2.05, "mean_Å": 2.27}, "Ti": {"count": 7, "shortest_Å": 2.91, "mean_Å": 3.24}}, "charge_e": 1.88, "volume_Å³": 14.3, "moment_μB": 0.0, "cell's_moment_μB": 1.3}, "jump_Å": 2.41, "neighbours_left_behind": 10, "other_atoms_that_moved_over_1_Å": ["Ti 1.1"], "band": [[0.0, 0.0], [0.3, 0.37], [1.0, 1.2], [1.4, 1.1], [1.5, 0.83], [1.6, 0.52], [1.5, 0.52], [1.8, 0.74], [2.0, 0.74], [2.2, 0.99], [2.4, 0.8]], "band's_warnings": ["neb_end_point"], "other_bands'_tops_eV": ["2.02", "2.76 (unfinished)", "3.85 (unfinished)"], "moved_with_spin": false, "rise_in_the_cell's_pressure_from_start_to_top_GPa": 0.22}}, {"cell": 3, "doubts": ["Some of these results are doubtful; see the notes after them."], "solution_energy_eV": {"r²SCAN": -1.5, "PBEsol": -2.2, "RPBE": -1.24}, "barrier_eV": {"r²SCAN": 1.84, "PBEsol": 1.72, "RPBE": 1.97}, "top_over_the_element_eV": {"r²SCAN": 0.34, "PBEsol": -0.49, "RPBE": 0.73}, "end_over_start_eV": {"r²SCAN": 1.57, "PBEsol": 1.53, "RPBE": 1.83}, "log10_of_the_hop's_rate_per_s": {"100 °C": {"r²SCAN": -12.0, "PBEsol": -10.3, "RPBE": -13.7, "spread": 3.4}, "400 °C": {"r²SCAN": -0.6, "PBEsol": 0.3, "RPBE": -1.6, "spread": 1.9}}, "host_settled_by_eV": {"r²SCAN": 1.36}, "in_r²SCAN": {"start's_distance_from_the_void_Å": 2.0, "at_the_start": {"neighbours": {"Al": {"count": 1, "shortest_Å": 3.4, "mean_Å": 3.4}, "N": {"count": 5, "shortest_Å": 2.12, "mean_Å": 2.2}, "Ti": {"count": 8, "shortest_Å": 2.69, "mean_Å": 3.15}}, "charge_e": 1.86, "volume_Å³": 12.8, "moment_μB": 0.0, "cell's_moment_μB": 0.2, "atoms_near": "N 0.54 1.64 1.23; N -1.18 -1.76 -0.22; N 1.65 0.52 -1.30; N 1.67 -1.26 0.75; N -2.12 1.05 0.00; Ti -0.52 2.62 -0.30; Ti 0.16 -2.58 0.95; Ti -2.62 -0.70 -1.11; Ti -0.55 0.92 -2.73; Ti 2.93 0.28 0.43; Al 2.10 2.33 -1.34; Ti -3.12 0.26 1.61; Al -0.06 1.96 2.95; N -1.80 -0.77 -2.95; Ti 2.36 -0.55 -2.66"}, "host_atoms_displaced_over_1_Å_at_the_start": {"Al": 1, "N": 3, "Ti": 2}, "rise_in_the_cell's_pressure_on_insertion_GPa": 0.65, "estimated_change_at_a_relaxed_volume_eV": {"solution_energy": -0.01, "barrier": -0.01}, "at_the_top": {"neighbours": {"Al": {"count": 2, "shortest_Å": 2.84, "mean_Å": 3.05}, "N": {"count": 6, "shortest_Å": 2.06, "mean_Å": 2.43}, "Ti": {"count": 9, "shortest_Å": 2.73, "mean_Å": 3.12}}, "charge_e": 1.58, "volume_Å³": 14.0, "moment_μB": 0.0, "cell's_moment_μB": 0.7, "atoms_near": "N -1.47 -0.43 1.38; N 1.22 1.82 -0.15; N 1.40 -0.20 1.91; N -1.81 0.35 -1.57; N -0.13 -2.03 -1.71; Ti -0.59 2.14 -1.58; Ti -0.11 -1.39 2.37; Ti 2.31 0.56 -1.52; Ti -2.74 0.69 0.24; Al -0.61 -0.50 -2.73; N 0.76 0.79 -2.67; Ti 2.84 -1.12 0.90; Ti 2.04 1.66 1.80; Al 1.43 -2.75 -1.00; N 2.73 -1.41 -1.15; Ti -0.48 3.30 0.92; Ti -1.82 -2.93 -0.91; Ti -2.66 -2.02 1.30"}, "moving_most_across_the_top": "N, 2.2 Å from the guest", "at_the_end": {"neighbours": {"Al": {"count": 2, "shortest_Å": 2.85, "mean_Å": 2.91}, "N": {"count": 6, "shortest_Å": 2.12, "mean_Å": 2.34}, "Ti": {"count": 8, "shortest_Å": 2.86, "mean_Å": 3.15}}, "charge_e": 1.86, "volume_Å³": 12.9, "moment_μB": 0.0, "cell's_moment_μB": 1.7}, "jump_Å": 2.07, "neighbours_left_behind": 5, "other_atoms_that_moved_over_1_Å": ["Ti 1.2"], "band": [[0.0, 0.0], [0.1, 0.2], [0.4, 0.77], [1.1, 1.6], [1.6, 1.57], [1.6, 1.57], [1.7, 1.73], [1.7, 1.91], [1.8, 1.81], [1.9, 1.71], [2.1, 1.66]], "band's_warnings": ["neb_end_point"], "other_bands'_tops_eV": ["2.03", "2.64 (unfinished)", "4.07 (unfinished)", "3.44 (unfinished)"], "moved_with_spin": false, "rise_in_the_cell's_pressure_from_start_to_top_GPa": -1.34}, "notes_on_the_results": {"doubts": ["The host settled by 1.4 eV around this guest, so its cell is no longer quite the one that other guests met."]}}], "run_times": ["a search for paths on the learned potential PET-MAD-S 1.6 (121 atoms): 4,413 s on 16 vCPUs (AMD EPYC).", "r²SCAN relaxations and elastic bands in our DFT code, for a guest in a void, 22 runs (121 atoms): 26 to 75 s each on one H100.", "searches for saddles and their ends with a learned potential, and not DFT, 11 runs (121 atoms): 20 to 147 s each on one shared H100.", "searches for lower electronic states, and single points in r²SCAN, PBEsol and RPBE, in our DFT code, 10 runs (120 to 121 atoms): 40 to 214 s each on one H100.", "a search for paths on the learned potential PET-MAD-S 1.6, 3 runs (121 atoms): 2,220 to 2,929 s each on 4 vCPUs (AMD EPYC).", "r²SCAN relaxation of an element's crystal in our DFT code (2 atoms): 12 s on 8 vCPUs (AMD EPYC).", "PBEsol relaxation of an element's crystal in our DFT code (2 atoms): 8 s on 8 vCPUs (AMD EPYC).", "RPBE relaxation of an element's crystal in our DFT code (2 atoms): 9 s on 8 vCPUs (AMD EPYC).", "searches for lower electronic states, and single points in r²SCAN, PBEsol and RPBE, in our DFT code, 2 runs (120 atoms): 34 to 71 s each on one H200."]}